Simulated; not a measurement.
{"formula": "La6Pb2C", "space_group": "Fm-3m", "property": "magnetic ground state among collinear orders", "method": {"name": "r²SCAN", "program": "dft", "known_error": "On metals with no moment on V to Ni or in an f shell in our tests, it told rightly whether a magnet has a net moment or is an antiferromagnet in 4 of 7, gave moments to 7 of 18 that have no magnetic order, and made weak magnets' moments several times too large. Its competing phases and elements may have used any of our builds. Put on one zero, their energies agreed within 0.13 meV per atom in nine of ten, but about one magnetic run in fifty ended in another state."}, "notes": ["The moments are spins alone, and a site's is that within a sphere whose radius is about 0.4 of its atom's shortest bond.", "The values leave out spin–orbit coupling."], "caution": "Some of these results are doubtful; see the notes after them.", "structure": {"cell": {"a": 10.329}, "sites": [["La", "24e", 0.2453, 0, 0], ["Pb", "8c", 0.25, 0.25, 0.25], ["C", "4a", 0, 0, 0]], "relaxed_in": "r²SCAN", "starting_structure": "a calculated one from the Alexandria database"}, "values": {"magnetic_order": "antiferromagnetic", "kind_of_order_is_decided_in_this_method": true, "net_moment_μB_per_formula_unit": 0.0, "site_moments_μB": {"La": [0.1, -0.1]}, "list_of_orders": [{"order": "the ground state's order", "energy_meV_per_magnetic_atom": -6.8}, {"order": "parallel spins", "energy_meV_per_magnetic_atom": 0}, {"order": "no moments", "energy_meV_per_magnetic_atom": 16.9}]}, "ground_state": {"method": "r²SCAN", "program": "dft", "energy_above_hull_meV_per_atom": 14}, "notes_on_the_results": {"notes": ["By their coarse meshes of k-points, the list's energies can be several meV off.", "Spins are opposed in half of the La–La pairs at 3.58 Å and in none at 3.72 Å. The spins form (111) layers 3.0 Å apart, two up and two down. DFT often gives a metal weak moments that the real one lacks, so this one's may not be real.", "This is the lowest state found from seven collinear starts. The list's distances and energies, per La, are from rougher runs with fewer k-points, on the structure relaxed from parallel spins. With the two compared states relaxed and with the full k-points, this state lies 6.7 meV per La below parallel spins. Most of the moment lies outside the spheres of the atoms that count as magnetic, so these energies aren't couplings between those atoms' spins.", "In its magnetic order, a distortion shifts atoms by up to 0.02 Å, which is averaged out in the structure that is given."]}}